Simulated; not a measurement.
{"formula": "Ir2AgZn3", "space_group": "Cmmm", "property": "orbital make-up of the electronic states", "method": {"name": "r²SCAN, with Löwdin's projections of the states", "program": "our DFT code", "known_error": "In our tests on 61 crystals, our DFT code and VASP agreed within 0.05 eV on a centre and 1 point on a share nine times in ten, but another choice of orbitals often changes a share by 10 to 60% of itself, and typically moves a centre by 0.1 eV, or by 0.3 for an early metal's d and 0.7 for a metal's p."}, "notes": ["Our DFT code projects the states on free atoms' orbitals, made orthogonal by Löwdin's method, and our own script averages over energy, so counts and shares are approximate.", "A shell's centre is the mean energy of the middle 80% of its filled states, over all its element's atoms, and its marks are the means around their 10% and 90% points. Its count includes its share of the bonds, so a formally empty shell has one too.", "In our tests against measurement (in arXiv:1505.05245 and arXiv:2007.11150), r²SCAN put the d states of Zn and Cd 1.6 to 3.2 eV too high.", "Energies are from the Fermi level, and states are counted down to −12 eV, or −17 for Zn 3d. A shell may have gaps between its marks, so its centre is a mean and needn't be a level. Weight in a distant band can pull a mark far out, and the centre too.", "Densities of states are of both spins, and are converged to about 5%, except beside narrow peaks and in dips. Those at the Fermi level are averaged over about 0.1 eV, so beside a steep edge they take in its tail.", "These states are calculated without spin–orbit coupling, which would split Ir 5d."], "caution": "Some of these results are doubtful; see the notes after them.", "structure": {"cell": {"a": 4.255, "b": 12.868, "c": 3.075}, "sites": [["Ir", "4i", 0, 0.34, 0], ["Ag", "2a", 0, 0, 0], ["Zn", "2c", 0.5, 0, 0.5], ["Zn", "4j", 0, 0.1763, 0.5]], "relaxed_in": "r²SCAN", "starting_structure": "a calculated one from the Alexandria database"}, "values": {"filled_shells": {"Ir 5d": {"electrons_per_atom": 8.6, "centre_eV": -2.46, "lower_mark_eV": -5.7, "upper_mark_eV": -0.8}, "Ag 4d": {"electrons_per_atom": 9.8, "centre_eV": -5.57, "lower_mark_eV": -7.3, "upper_mark_eV": -3.9}, "Zn 3d": {"electrons_per_atom": 10.0, "centre_eV": -7.28, "lower_mark_eV": -7.8, "upper_mark_eV": -6.2}}, "states_at_the_fermi_level_per_eV_per_atom": 0.18, "mean_states_per_eV_per_atom_in_ranges_from_the_fermi_level": {"−1.5 to 0 eV": 0.64, "−0.3 to 0 eV": 0.19, "0 to 0.3 eV": 0.2, "0 to 1.5 eV": 0.29}, "shares_at_the_fermi_level_percent": {"Ir 5d": 49, "Ag 4d": 3, "Zn 3d": 3, "the rest": 45}, "states_at_the_fermi_level_per_eV_per_atom_of_its_element": {"Ir 5d": 0.26, "Ag 4d": 0.031, "Zn 3d": 0.01}}, "ground_state": {"method": "r²SCAN", "program": "our DFT code", "energy_above_hull_meV_per_atom": 38, "magnetic_order": "none"}, "notes_on_the_results": {"notes": ["Within 1.5 eV of the Fermi level the density of states, per eV and atom and averaged over about 0.1 eV, is highest (1.12) at the lower end of that range. Within 1.5 eV of the Fermi level it is lowest (0.17) at −0.05 eV.", "The rest of the states lies in shells that aren't named, such as most elements' outer s, or in no orbital, as between the atoms. At the Fermi level it is so large that the named shells are a poor description. Most metals' empty p shells aren't projected on, so their neighbours' counts and shares take in part of that weight."]}, "run_times": {"this_property": ["Our DFT code, r²SCAN single point with density of states (6 atoms, 972 k-points, 5,376-point k-mesh for the density of states): 21 s on 16 vCPUs (AMD EPYC)."]}}